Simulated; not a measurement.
{"formula": "W2Fe5SiB2", "space_group": "P4/mbm", "property": "vacancy", "of": {"defect": "Si vacancy", "charge": 0}, "method": {"name": "r²SCAN supercell, relaxed in a fixed cell", "program": "dft", "known_error": "In 25 pure metals the vacancy's energy was 0.3 eV from the measured one on average and up to 1.1 eV off; no alloy or metallic compound was checked, and of magnetic compounds only two oxides, whose O vacancies were 0.3 and 0.9 eV too high."}, "notes": ["It is in an antiferromagnetic supercell of 80 atoms that repeats every 10.2 Å.", "In the compound the chemical potential of Si is at most its element's, and wherever it is lower, the vacancy costs less by as much.", "The values leave out spin–orbit coupling.", "The remaining notes are on the crystal's structure and ground state.", "r²SCAN puts the magnetic metals Cr, Fe and Co too low in energy beside many of their compounds, so one that has been made can seem unstable, most of all where that element is among its competing phases.", "r²SCAN can give a metal moments that are too large, or that the real one lacks, and can choose the wrong order."], "structure": {"cell": {"a": 8.624, "c": 2.764}, "sites": [["W", "4g", 0.1781, 0.6781, 0], ["Fe", "2c", 0, 0.5, 0.5], ["Fe", "8j", 0.0627, 0.213, 0.5], ["Si", "2a", 0, 0, 0], ["B", "4g", 0.3769, 0.8769, 0]], "relaxed_in": "r²SCAN", "starting_structure": "a calculated one from the Alexandria database"}, "values": {"formation_energy_with_its_atom_put_in_its_element_eV": 2.72, "the_same_with_no_atom_moved_eV": 2.81, "element_as": "Si (space group Fd-3m)", "change_of_net_moment_muB": 0.0}, "ground_state": {"method": "r²SCAN", "program": "dft", "energy_above_hull_meV_per_atom": 121, "magnetic_order": "antiferromagnetic"}, "notes_on_the_results": {"notes": ["Relaxing moves the nearest atoms: 8 Fe by 0.01 Å inwards; 2 Si by under 0.01 Å.", "A learned potential (PET-OMat) gave DFT its first guess, and found no other low minimum by pushing the atoms around this vacancy."]}, "run_times": {"this_property": ["The learned potential PET-OMat, relaxations of a supercell with a vacancy (79 atoms, 1 defect position): 2.4 min on 16 vCPUs (AMD EPYC).", "r²SCAN relaxation in a fixed cell, 2 runs (3×3×3 k-mesh, spin-polarised, 5 steps): 3.4 min (79 atoms) and 4.2 min (80 atoms) on 16 vCPUs (Intel Xeon).", "r²SCAN single point, 4 runs (spin-polarised): from 31 s (40 atoms, 54 k-points) to 18 min (79 atoms, 192 k-points) on 16 vCPUs (Intel Xeon), summing to 23 min.", "Together these used 8.7 vCPU-hours.", "Its runs, timed or not, include those on the perfect crystal, but not any shared ones behind its element's energy."]}}